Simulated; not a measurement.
{"formula": "KPO3", "space_group": "P2_1/c", "property": "point defect", "of": {"defect": "O vacancy", "site": ["O", "4e", 0.2727, 0.5484, 0.0278]}, "method": {"name": "HSE06 supercell at one k-point, with the atoms held where r²SCAN left them after a search in PBEsol, and corrected for its size", "program": "VASP 6.6.1, with our DFT code for the band gap and the permittivities, and pydefect 0.10.1 for the correction", "known_error": "Seven anion vacancies' levels were 0.5 eV from measured ones on average."}, "notes": ["The remaining notes are on the crystal's structure and ground state.", "The gap in r²SCAN is typically 20 to 30% too narrow, by our tests."], "caution": "Some of these results are doubtful; see the notes after them.", "values": {"host_band_gap_eV": 7.04, "stable_charges": [2, 0], "further_charges_may_be_stable": true, "transition_levels": [{"charges": "+2/0", "above_valence_band_eV": 2.88, "below_conduction_band_eV": 4.16}]}, "structure": {"cell": {"a": 7.371, "b": 11.976, "c": 11.913, "beta": 114.96}, "sites": [["K", "4e", 0.0746, 0.1425, 0.4198], ["K", "4e", 0.2282, 0.082, 0.8784], ["K", "4e", 0.3056, 0.744, 0.9002], ["P", "4e", 0.2495, 0.171, 0.1769], ["P", "4e", 0.2825, 0.5715, 0.6541], ["P", "4e", 0.3914, 0.5549, 0.1638], ["O", "4e", 0.1037, 0.2379, 0.2045], ["O", "4e", 0.1526, 0.6617, 0.6644], ["O", "4e", 0.1614, 0.045, 0.1437], ["O", "4e", 0.2727, 0.5484, 0.0278], ["O", "4e", 0.2846, 0.5737, 0.2439], ["O", "4e", 0.3175, 0.2096, 0.0824], ["O", "4e", 0.36, 0.5768, 0.5576], ["O", "4e", 0.439, 0.1505, 0.3094], ["O", "4e", 0.4678, 0.5553, 0.79]], "relaxed_in": "r²SCAN", "starting_structure": "a measured one from the Crystallography Open Database"}, "ground_state": {"method": "r²SCAN", "program": "our DFT code", "energy_above_hull_meV_per_atom": 0, "magnetic_order": "none"}, "notes_on_the_results": {"notes": ["Charges from +2 to 0 were calculated, in a supercell of 120 atoms whose images lie 11.9 Å apart. There, at one mean-value k-point, away from Γ, VASP relaxed eight defect structures with PBEsol, and then, with r²SCAN, the best at each charge that the defect held. A relaxation stops, often at its first step in the second functional, once it is predicted to gain under 4 meV more in the first or 8 meV in the second, and that gain is counted. One that runs out of steps may have up to 50 meV left. The size correction (after Kumagai and Oba) uses a static permittivity of 4.8 to 5.5 by axis. Of three sites it is on the one that is lowest at a charge of +2, by 2.92 and 3.19 eV in PBEsol. Its other charges were started only there, and on another site its levels may differ. Of the nine sites that O has, only three were calculated.", "VASP then ran HSE06 on three of the defect's structures and on the perfect cell, with the atoms held. Those are the states that were stable in r²SCAN or might become so, and the hybrid hasn't tested any other charge. The valence-band top is the perfect cell's highest level, moved by r²SCAN's step from its k-point to the true top, and the gap of 7.0 eV is HSE06's by our DFT code.", "As the Fermi level rises through the gap, the defect's charge goes from +2 to 0. (+2/0) lies 2.88 eV above the valence-band top and 4.16 eV below the conduction-band bottom. It takes more than one electron at once (negative U), and there the charge +1 lies 0.89 eV higher. No negative state was found to be stable in the gap.", "Counting from the valence-band top, the study from r²SCAN's energies, in the same gap, has (+2/0) at 2.82 eV.", "At a charge of +2, one O atom nearby moves 2.5 Å, into the empty site (so that the vacancy is then on that atom's site), and then has 1 P at 1.46 Å, while 2 other O atoms move 1.4 to 1.5 Å towards the site. At a charge of 0, its nearest P (at first 1.48 Å away) moves about 0.2 Å inwards.", "No run was made at a negative charge, since the search stops where PBEsol shows no level of the defect's own for more electrons, so such a state isn't ruled out.", "At a charge of +2 the vacancy has moved from the site that is named to a neighbouring one, which may be of another kind. Only the nearest neighbours are listed, so longer bonds may be left out.", "HSE06 often makes so wide a gap too narrow, by a few tenths of an eV or, in the widest, by over 2 eV, so levels may lie further from one edge or both than is given, and one just inside the true gap may be missed.", "Another form of this crystal is 5 meV per atom lower, so this one may be unstable to a distortion that this supercell can't hold."]}, "run_times": {"this_property": ["Our DFT code, r²SCAN single point (60 atoms, 12 k-points): 10 s on 16 vCPUs (Intel Xeon).", "Our DFT code, HSE06 single point with band energies (60 atoms, 6 k-points, bands at 1 k-point): 5.4 min on 32 vCPUs (AMD EPYC).", "Our DFT code, r²SCAN single point with band energies (60 atoms, 24 k-points, bands at 4 k-points): 31 s on 16 vCPUs (Intel Xeon).", "Our DFT code, r²SCAN DFPT Γ-point phonons, permittivity and Born charges with their ground state (60 atoms, 12 k-points, further k-points of its own for the field's response): 4.8 min on 16 vCPUs (Intel Xeon).", "pydefect, finite-size charge corrections, 10 runs: 2 to 3 s each on 4 vCPUs (AMD EPYC), summing to 22 s.", "Its runs, timed or not, include those on the perfect crystal, and the semilocal search for the defect's structures."]}}